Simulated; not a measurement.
{"formula": "AgGeIrO6", "space_group": "C2/c", "property": "band gap", "method": {"name": "HSE06, without phonons or spin–orbit coupling", "program": "dft", "known_error": "In our one test on a magnet of a 4d or 5d metal HSE06's gap was about 2 eV wider than the measured one, and in 44 magnetic insulators of 3d metals it missed by 0.7 eV on average."}, "notes": ["Whether the gap is direct is judged in the zone of the magnetic cell, which is twice as large as the crystal's primitive cell and folds its bands.", "HSE06 with spin–orbit coupling isn't set up here for magnets.", "Spin–orbit coupling, which is left out, may change this gap.", "An atomic sphere holds only a third to three quarters of a 4d or 5d ion's spin.", "The remaining notes are on the crystal's structure and ground state.", "Without a U, r²SCAN can turn an insulating oxide or halide with moments into a metal.", "The magnetic orders were compared without spin–orbit coupling, which is strong on Ir, and can change which is lowest.", "r²SCAN can give a metal moments that are too large, or that the real one lacks, and can choose the wrong order."], "caution": "Some of these results are doubtful; see the notes after them.", "structure": {"cell": {"a": 5.021, "b": 8.823, "c": 9.35, "beta": 92.13}, "sites": [["Ag", "4a", 0, 0, 0], ["Ge", "4e", 0, 0.3173, 0.25], ["Ir", "4e", 0, 0.6509, 0.25], ["O", "8f", 0.1387, 0.4832, 0.3615], ["O", "8f", 0.1899, 0.1709, 0.3639], ["O", "8f", 0.1967, 0.2014, 0.8591]], "relaxed_in": "r²SCAN", "starting_structure": "a calculated one from the Alexandria database"}, "values": {"band_gap_eV": 0.96, "gap_type": "indirect", "least_direct_gap_eV": 1.2, "band_gap_with_spin_orbit_eV": null, "sizes_of_the_largest_moments_within_atomic_spheres_μB": {"Ir": 1.08, "Ag": 0.51, "O": 0.17}}, "ground_state": {"method": "r²SCAN", "program": "dft", "energy_above_hull_meV_per_atom": 90, "band_gap_eV": 0.0, "band_gap_with_spin_orbit_eV": 0.0, "magnetic_order": "antiferromagnetic"}, "notes_on_the_results": {"notes": ["HSE06 can hold up moments and open a false gap in a compound of a 4d or 5d metal that is really a metal, as many ruthenates and molybdates are.", "The structure was relaxed as a metal's, since r²SCAN leaves it no gap.", "The remaining notes are on the crystal's structure and ground state.", "The crystal's relaxation began in space group P-31c with 18 atoms in the primitive cell, and didn't keep that symmetry.", "Spin–orbit coupling takes the ground state's density of states at the Fermi level from 0.11 to 0.15 per eV per atom."]}, "run_times": {"this_property": ["HSE06 single point with band energies, 3 runs (36 atoms, 45 k-points, spin-polarised): from 71 s (bands at 10 k-points) to 1.7 min (bands at 7 k-points) on 32 vCPUs (AMD EPYC), summing to 4.5 min.", "PBEsol+U single point, 6 runs (36 atoms, 12 k-points, spin-polarised): 16 to 31 s each on 4 vCPUs (AMD EPYC), summing to 2.2 min.", "PBEsol+U search for the lowest filling of the orbitals (36 atoms, 12 k-points, spin-polarised, light settings): 23 s on 4 vCPUs (AMD EPYC).", "Together these used 2.5 vCPU-hours."]}}